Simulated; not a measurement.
{"formula": "ZrMn3B2", "space_group": "P6/mmm", "property": "plasma frequency and Fermi velocity", "method": {"name": "r²SCAN", "program": "The DFT code and BoltzTraP2 26.3.1", "known_error": "In our tests on 28 metals, its plasma frequencies missed the measured ones by 13% in the median and were mostly too high, most of all in the magnets Fe and FeSn, at 1.7 and 2.6 times the measured."}, "notes": ["BoltzTraP2 interpolated the bands from 555 irreducible k-points. The sums over the Fermi surface are at 300 K, without spin–orbit coupling. The plasma frequency is Drude's, unscreened. All electrons are taken to have one mean free path λ, which isn't calculated. Correlations that make electrons heavier are left out.", "These are the figures of the magnetic order that is given, and can change much with that order.", "The remaining notes are on the crystal's structure and ground state.", "r²SCAN can give a metal moments that are too large, or that the real one lacks, and can choose the wrong order."], "caution": "The crystal's structure or ground state is in some doubt; see the notes after the results.", "structure": {"cell": {"a": 5.027, "c": 3.117}, "sites": [["Zr", "1a", 0, 0, 0], ["Mn", "3g", 0.5, 0, 0.5], ["B", "2c", "1/3", "2/3", 0]], "relaxed_in": "r²SCAN", "starting_structure": "a calculated one from the Alexandria database"}, "values": {"plasma_frequency_eV": 3.97, "rms_fermi_velocity_1e5_m_per_s": 3.98, "resistivity_times_mean_free_path_1e-16_ohm_m2": 14.0, "lowest_plasma_frequency_eV": 3.02, "highest_plasma_frequency_eV": 5.38, "resistivity_times_mean_free_path_along_best_axis_1e-16_ohm_m2": 9.2, "resistivity_times_mean_free_path_along_worst_axis_1e-16_ohm_m2": 18.8, "spin_polarisation_of_current_percent": 40}, "ground_state": {"method": "r²SCAN", "program": "dft", "energy_above_hull_meV_per_atom": 152, "magnetic_order": "ferromagnetic"}, "notes_on_the_results": {"notes": ["The plasma frequency is 3.02 eV in the ab plane and 5.38 along c, with a root mean square of 3.97.", "The resistivity times λ is 18.8 × 10⁻¹⁶ Ω m² in the ab plane and 9.20 along c, with a harmonic mean of 14.0.", "The mean plasma frequency is 3.32 eV for the majority spin and 2.16 eV for the minority spin, which add in squares. In these sums the two spins have 0.14 and 0.29 states per eV and atom, with root-mean-square velocities of 5.89 and 2.64 × 10⁵ m/s. With one relaxation time, the current's spin polarisation is 40%, in favour of the majority spin.", "The remaining notes are on the crystal's structure and ground state.", "Another structure of this formula, one built by analogy in space group R-3m, lies 6 meV per atom below the crystal."]}, "run_times": {"this_property": ["r²SCAN single point with band energies (6 atoms, 1,600 k-points, bands at 96 k-points, spin-polarised): 31 s on 4 vCPUs (Intel Xeon).", "r²SCAN single point with band energies, 4 runs (6 atoms, 1,600 k-points, spin-polarised): from 8 s (bands at 231 k-points) to 20 s (bands at 555 k-points) on 16 vCPUs, summing to 54 s.", "BoltzTraP2, band interpolation and Boltzmann transport, 3 runs (6 atoms): from 10 s (9 bands, 96 irreducible k-points) to 13 s (10 bands, 555 irreducible k-points) on 4 vCPUs (AMD EPYC), summing to 33 s.", "Together these used 19 vCPU-minutes."]}}